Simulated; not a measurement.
{"formula": "Bi3InS6", "space_group": "Cmc2_1", "property": "second-order optical susceptibility", "method": {"name": "r²SCAN perturbation theory to third order, for the electrons at low frequency with the ions held, on the structure from r²SCAN+rVV10", "program": "The DFT code, with our own scripts for the figures over directions", "known_error": "In our tests on 17 crystals with gaps over 1.5 eV in r²SCAN, a main entry was typically 15% from the one measured with infrared light and at worst 3 times it, in NaNO₂, and small entries were far rougher."}, "notes": ["The response has local fields but no excitons, and keeps r²SCAN's own gap, which is about 1.8 eV on its k-mesh, though a mesh can miss the band edges.", "d is half of χ⁽²⁾, in Voigt's notation with x, y and z along a, b and c. Symmetry, and Kleinman's at low frequency, gives the entries that aren't listed, and all change sign in the inverted crystal.", "A powder's d is Kurtz and Perry's root mean square over orientations, which ignores phase matching. The largest d is a size, without its sign.", "If spin–orbit coupling, which this response leaves out, makes the real gap narrower than r²SCAN's is without it, the electrons' response is probably larger.", "Where a cation has a lone pair, as Pb, Bi and Sn can, r²SCAN can greatly overstate the polar distortion, as it did in PbTiO₃ and Sn₂P₂S₆.", "The tests that give the known error had no compound of Bi.", "The remaining notes are on the crystal's structure and ground state.", "Without spin–orbit coupling, the gap in r²SCAN+rVV10 of a compound of Pb, Bi or Po can be far wider than the real one, as it is in PbTe and Bi₂Te₃.", "With spin–orbit coupling a gap in r²SCAN+rVV10 is usually too narrow, so it needn't be nearer the real one than the gap without."], "values": {"powder_d_pm_per_V": 23.9, "largest_d_with_pump_and_harmonic_polarised_alike_pm_per_V": 51.2, "light_polarised_for_that_d": "along c", "d_pm_per_V": {"d33": -51.2, "d31": 21.1, "d32": 15.5}, "refractive_indices_for_light_polarised": {"along a": 3.383, "along b": 3.294, "along c": 3.363}, "miller_ratio_pm_per_V": 0.022}, "structure": {"cell": {"a": 11.064, "b": 13.673, "c": 6.662}, "sites": [["Bi", "4a", 0, 0.0997, 0], ["Bi", "8b", 0.1879, 0.3968, 0.0693], ["In", "4a", 0, 0.3024, 0.6058], ["S", "4a", 0, 0.2775, 0.2459], ["S", "4a", 0, 0.4632, 0.7747], ["S", "8b", 0.1617, 0.03, 0.2828], ["S", "8b", 0.1707, 0.2299, 0.7981]], "relaxed_in": "r²SCAN+rVV10", "starting_structure": "a calculated one from the Alexandria database"}, "ground_state": {"method": "r²SCAN+rVV10", "program": "dft", "energy_above_hull_meV_per_atom": 61, "magnetic_order": "none"}, "notes_on_the_results": {"notes": ["Miller's ratio is the powder's d over the cube of the mean linear susceptibility. The run bounds its own numerical error at 0.02 pm/V in an entry of d."]}, "run_times": {"this_property": ["r²SCAN DFPT Raman tensors and χ⁽²⁾ with their ground state (20 atoms, 36 k-points, 150-point k-mesh for the density and further k-points of its own for the field's response): 16 min on 16 vCPUs (Intel Xeon)."]}}